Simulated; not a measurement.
{"formula": "SrZnSb2", "space_group": "I4/mmm", "property": "relaxed structure and formation energy", "method": {"name": "r²SCAN+rVV10", "program": "dft"}, "notes": ["A learned potential took the relaxation's first steps, and DFT finished it. No distortion of lower symmetry was looked for, except any that an order of spins or orbitals brings, so the crystal may be unstable against one.", "The values with spin–orbit coupling rest on a further run, with no atom moved. All the others leave it out.", "The hull is built from a list of measured and predicted phases of these elements, in the same method. Most of those were relaxed by a learned potential and then loosely by DFT, which in a few left the potential's cell as it was.", "The states at the Fermi level are averaged over about 0.1 eV.", "A label such as Sb1 counts that element's sites, in the structure's order.", "The formation energy is relative to fcc Sr (ferromagnetic in r²SCAN+rVV10, unlike the real metal; the moments lower that metal by about 8 meV per Sr atom), hcp Zn and rhombohedral Sb."], "values": {"formation_energy_eV_per_atom": -0.685, "energy_above_hull_meV_per_atom": 5, "cohesive_energy_eV_per_atom": 2.99, "band_gap_eV": 0.0, "states_at_fermi_level_per_eV_per_atom": 0.13, "unenhanced_sommerfeld_coefficient_mJ_per_K2_per_mol_of_atoms": 0.3, "density_g_per_cm3": 6.0, "volume_Å3_per_atom": 27.43, "magnetic_order": "none", "formation_energy_with_spin_orbit_eV_per_atom": -0.686, "band_gap_with_spin_orbit_eV": 0.0, "states_at_fermi_level_with_spin_orbit_per_eV_per_atom": 0.13, "dimensions_of_bonding": 3, "is_polar": false, "nearest_neighbours_Å": {"Zn–Sb": 2.75, "Sb–Sb": 3.09, "Sr–Sb": 3.41}, "neighbours": {"Sr": "8 Sb (4 at 3.41 and 4 at 3.43 Å) and 4 Zn at 3.79 Å", "Zn": "4 Sb at 2.75 Å, 4 Zn at 3.09 Å and 4 Sr at 3.79 Å", "Sb1": "4 Sb at 3.09 Å and 4 Sr at 3.43 Å", "Sb2": "4 Zn at 2.75 Å and 4 Sr at 3.41 Å"}, "lowest_mixture_of_other_formulas": [{"formula": "SrZn2Sb2", "space_group": "P-3m1", "share_of_atoms": 0.625, "formation_energy_eV_per_atom": -0.593, "structure_is_from": "the Materials Project"}, {"formula": "SrSb2", "space_group": "P2_1/m", "share_of_atoms": 0.375, "formation_energy_eV_per_atom": -0.818, "structure_is_from": "the Materials Project"}], "energy_above_that_mixture_meV_per_atom": -8}, "measured": ["Measured on SrZnSb2 (Pnma): volume 28.08 Å³/atom (diffraction)."], "structure": {"cell": {"a": 4.376, "c": 22.917}, "sites": [["Sr", "4e", 0, 0, 0.1151], ["Zn", "4d", 0, 0.5, 0.25], ["Sb", "4c", 0, 0.5, 0], ["Sb", "4e", 0, 0, 0.3223]], "relaxed_in": "r²SCAN+rVV10", "before_relaxation": {"source": "a calculated one from the Alexandria database", "space_group": "I4/mmm", "cell": {"a": 4.43, "c": 23.111}, "sites": [["Sr", "4e", 0, 0, 0.1156], ["Zn", "4d", 0, 0.5, 0.25], ["Sb", "4c", 0, 0.5, 0], ["Sb", "4e", 0, 0, 0.3234]]}}, "notes_on_the_results": {"notes": ["The crystal lies 5 meV per atom above another structure of this formula, a measured one (COD 7221192) in space group Pnma. That structure has a formation energy of −0.690 eV per atom and 27.5 Å³ per atom, and is listed with 16 atoms in its primitive cell. On its own mesh of k-points, that structure's gap is zero in r²SCAN+rVV10.", "No moments survive from a start with parallel spins.", "It has no gap, as the valence and conduction bands overlap, by at least 0.33 eV.", "With spin–orbit coupling it has no gap, as the valence and conduction bands overlap by at least 0.20 eV. Without it there is none, as they overlap by at least 0.33 eV. The two overlaps come from different k-points, so a change in them needn't all be the coupling's."], "on_the_method": {"known_error": "On compounds with a large volume per atom in our tests, it missed measured formation enthalpies by 0.06 eV per atom and volumes by 1.7% on average. Its competing phases and elements may have used any of our builds. Put on one zero, their energies agreed within 0.13 meV per atom in nine of ten, but about one magnetic run in fifty ended in another state."}}, "run_times": {"relaxation_and_ground_state": ["The learned potential PET-MAD, first guess at the structure, which DFT may not use (8 atoms): 15 s on 4 vCPUs (AMD EPYC).", "r²SCAN+rVV10 single point, 4 runs (8 atoms): from 9 s (144 k-points, light settings) to 22 s (512 k-points) on 4 vCPUs (Intel Xeon), summing to 55 s.", "r²SCAN+rVV10 relaxation (8 atoms, 100 k-points, 6 steps): 22 s on 4 vCPUs (Intel Xeon).", "r²SCAN+rVV10 relaxation (8 atoms, 243 k-points, 5 steps): 11 s on 16 vCPUs (Intel Xeon).", "r²SCAN+rVV10 single point with band energies, 2 runs (8 atoms, 243 k-points): 6 s (bands at 314 k-points) and 12 s (bands at 127 k-points) on 16 vCPUs.", "r²SCAN+rVV10 single point with band energies, 2 runs (8 atoms, 243 k-points): 15 s (bands at 21 k-points) and 29 s (bands at 26 k-points) on 4 vCPUs (Intel Xeon).", "r²SCAN+rVV10 single point with density of states (8 atoms, 147 k-points, 1,176-point k-mesh for the density of states): 14 s on 16 vCPUs (Intel Xeon).", "r²SCAN+rVV10+SOC single point with density of states (8 atoms, 147 k-points, 1,176-point k-mesh for the density of states): 1.7 min on 16 vCPUs (Intel Xeon).", "r²SCAN+rVV10+SOC single point with band energies (8 atoms, 147 k-points, bands at 11 k-points): 15 s on 16 vCPUs (Intel Xeon).", "Together these used 51 vCPU-minutes."]}}